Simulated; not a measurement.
{"material": "AlN with Mg on 6.25% of the cation sites and W on 2.08% of the cation sites, stress-free", "series": ["AlN with 3n Mg on cation sites and n W on cation sites, in a cell of 48 formula units, stress-free: the number n changes"], "method": "Plane-wave PAW DFT in our DFT code, with static nuclei, in a neutral periodic cell of 48 formula units, Al44Mg3WN48. Structures were searched with the learned potential PET-MAD, which also proposed the steps, and relaxed on r²SCAN+rVV10's forces at the k-point (¼, ¼, ¼). Values in r²SCAN, PBEsol and LDA are each relaxed again in that functional, on its own lattice, and HSE06's are single points on the r²SCAN+rVV10 structures. Energies, gaps and charges are taken on four k-points that include Γ, after a search for lower electronic states, which also tries spin in the main method, and in the others if the gap is narrow. A gap is between the last filled and the first empty level there, a defect's included. The smooth cutoff is centred at 570 eV, or 510 eV in HSE06. The cell's size and c/a are free, and it keeps its hexagonal or cubic shape. The cations are in one fixed quasi-random arrangement. Coordinations are Hoppe's effective ones, with their weighted bond lengths. The layered structure is the wurtzite's own cell, relaxed with each column's mean buckling held at zero, so it needn't be a minimum. Rock salt and zinc blende have a quasi-random arrangement of their own. Two cells' levels are lined up by the mean electrostatic potential at their N atoms. There is no vibrational, surface or interface energy.", "known_errors": ["The checks against measurements give mean differences, for r²SCAN+rVV10 unless another method is named. Our marks were set beforehand. A value's is in brackets, and changes between compositions or stresses have to be within 50% of their size, with 80% going the right way.", "The lattice constant a, against AlScN and GaScN films: 0.8% off on 13 values (mark 1%); the changes are 31% off; 9 of 9 go the right way. This met our marks.", "The ratio c/a, against AlScN, AlBN, GaScN and ZnMgO films: 0.9% off on 20 values (mark 1.5%); the changes are 33% off; 12 of 12 go the right way. This met our marks.", "The HSE06 gap, against AlScN, AlBN, AlYN and ZnMgO films: 12% off on 13 values (mark 10%); the changes are 39% off; 7 of 8 go the right way. This missed our marks.", "The dopant's share past which rock salt is lower than wurtzite, against where it first appears in films: 33% off on 4 values (mark 25%). This missed our marks. It's 49% against 35 to 40% in AlScN, 37% against 58% in ZnMgO, and 19% against 30% in AlCrN.", "Other dopants weren't checked, nor the effects of vacancies or strain.", "VASP's r²SCAN+rVV10 differs by 1% on 7 energies (of 339 meV per formula unit on average).", "In undoped crystals, on 33 energies (of 350 meV per formula unit on average), the differences from the RPA are 3% for r²SCAN+rVV10, 5% for r²SCAN, 9% for PBEsol, 6% for LDA and 4% for HSE06.", "A doped cell's stress-free phases are searched twice, the second time harder. So a lower form may remain.", "Another quasi-random arrangement of the dopants changed 36 energies between phases by 5% on average, and 27 meV per formula unit at most."], "energy_over_the_wurtzite_phase_meV_per_formula_unit": {"layered hexagonal (held flat)": {"r²SCAN+rVV10": 170.1, "r²SCAN": 180.5, "PBEsol": 139.4, "LDA": 133.8, "HSE06": 170.0, "methods_agree_on_the_sign": "yes"}, "rock salt": {"r²SCAN+rVV10": 243.1, "r²SCAN": 285.3, "PBEsol": 156.6, "LDA": 139.2, "HSE06": 237.9, "methods_agree_on_the_sign": "yes"}, "zinc blende": {"r²SCAN+rVV10": 40.2, "r²SCAN": 40.5, "PBEsol": 36.8, "LDA": 37.6, "HSE06": 44.0, "methods_agree_on_the_sign": "yes"}}, "lowest_of_these": {"r²SCAN+rVV10": "wurtzite", "r²SCAN": "wurtzite", "PBEsol": "wurtzite", "LDA": "wurtzite", "HSE06": "wurtzite"}, "changes": {"from": "AlN, stress-free", "the layered hexagonal (held flat) phase's energy over the wurtzite phase's, in meV per formula unit": {"r²SCAN+rVV10": -47.3, "r²SCAN": -46.9, "PBEsol": -45.3, "LDA": -47.4, "HSE06": -45.9, "methods_agree_on_the_sign": "yes"}, "the rock salt phase's energy over the wurtzite phase's, in meV per formula unit": {"r²SCAN+rVV10": -57.8, "r²SCAN": -56.9, "PBEsol": -52.1, "LDA": -54.8, "HSE06": -52.5, "methods_agree_on_the_sign": "yes"}, "the zinc blende phase's energy over the wurtzite phase's, in meV per formula unit": {"r²SCAN+rVV10": -7.7, "r²SCAN": -7.8, "PBEsol": -7.7, "LDA": -7.5, "HSE06": -8.3, "methods_agree_on_the_sign": "yes"}, "the wurtzite phase's gap, in eV": {"r²SCAN+rVV10": -2.82, "r²SCAN": -2.82, "PBEsol": -2.32, "LDA": -2.66, "HSE06": -2.68, "methods_agree_on_the_sign": "yes"}, "the wurtzite phase's last filled and first empty levels, in eV": {"HSE06": [0.36, -2.31]}}, "phases": {"wurtzite": {"search": "PET-MAD relaxed 51 starts, of which 51 kept this phase, and r²SCAN+rVV10 refined 2.", "r²SCAN+rVV10": {"a_A": 3.129, "c_A": 4.986, "c_over_a": 1.593, "mean_u": 0.3832, "least_and_most_buckling_of_a_column_A": [0.47, 0.62], "volume_per_cation_site_A3": 21.14, "by_element": {"Al": {"coordination": 3.9, "bond_A": 1.89, "bader_charge_e": 2.5}, "Mg": {"coordination": 3.9, "bond_A": 2.03, "bader_charge_e": 1.69}, "W": {"coordination": 4.0, "bond_A": 1.872, "bader_charge_e": 2.52}, "N": {"coordination": 3.9, "bond_A": 1.896, "bader_charge_e": -2.45}}}, "r²SCAN": {"a_A": 3.133, "c_A": 4.993}, "PBEsol": {"a_A": 3.139, "c_A": 4.994}, "LDA": {"a_A": 3.114, "c_A": 4.953}, "gap_eV": {"r²SCAN+rVV10": 2.07, "r²SCAN": 2.08, "PBEsol": 1.79, "LDA": 1.76, "HSE06": 2.95}}, "layered hexagonal (held flat)": {"r²SCAN+rVV10": {"a_A": 3.311, "c_A": 4.157, "c_over_a": 1.256, "mean_u": 0.5, "least_and_most_buckling_of_a_column_A": [0.0, 0.0], "volume_per_cation_site_A3": 19.73, "by_element": {"Al": {"coordination": 4.7, "bond_A": 1.947, "bader_charge_e": 2.53}, "Mg": {"coordination": 4.8, "bond_A": 2.063, "bader_charge_e": 1.71}, "W": {"coordination": 4.7, "bond_A": 1.934, "bader_charge_e": 2.57}, "N": {"coordination": 4.6, "bond_A": 1.953, "bader_charge_e": -2.48}}}, "r²SCAN": {"a_A": 3.314, "c_A": 4.163}, "PBEsol": {"a_A": 3.322, "c_A": 4.164}, "LDA": {"a_A": 3.297, "c_A": 4.123}, "gap_eV": {"r²SCAN+rVV10": 1.28, "r²SCAN": 1.29, "PBEsol": 1.04, "LDA": 1.02, "HSE06": 2.05}, "last_filled_and_first_empty_levels'_shifts_from_the_wurtzite_phase_eV": {"HSE06": [0.93, 0.03]}}, "rock salt": {"search": "PET-MAD relaxed 51 starts, of which 51 kept this phase, and r²SCAN+rVV10 refined 2.", "r²SCAN+rVV10": {"a_A": 4.06, "volume_per_cation_site_A3": 16.73, "by_element": {"Al": {"coordination": 5.9, "bond_A": 2.023, "bader_charge_e": 2.54}, "Mg": {"coordination": 6.0, "bond_A": 2.103, "bader_charge_e": 1.72}, "W": {"coordination": 5.9, "bond_A": 2.008, "bader_charge_e": 2.67}, "N": {"coordination": 5.9, "bond_A": 2.027, "bader_charge_e": -2.49}}}, "r²SCAN": {"a_A": 4.065}, "PBEsol": {"a_A": 4.07}, "LDA": {"a_A": 4.036}, "gap_eV": {"r²SCAN+rVV10": 1.59, "r²SCAN": 1.61, "PBEsol": 1.31, "LDA": 1.29, "HSE06": 2.32}, "last_filled_and_first_empty_levels'_shifts_from_the_wurtzite_phase_eV": {"HSE06": [0.61, -0.02]}}, "zinc blende": {"search": "PET-MAD relaxed 51 starts, of which 51 kept this phase, and r²SCAN+rVV10 refined 2.", "r²SCAN+rVV10": {"a_A": 4.394, "volume_per_cation_site_A3": 21.21, "by_element": {"Al": {"coordination": 4.0, "bond_A": 1.891, "bader_charge_e": 2.49}, "Mg": {"coordination": 3.9, "bond_A": 2.034, "bader_charge_e": 1.69}, "W": {"coordination": 4.0, "bond_A": 1.865, "bader_charge_e": 2.48}, "N": {"coordination": 3.9, "bond_A": 1.898, "bader_charge_e": -2.44}}}, "r²SCAN": {"a_A": 4.399}, "PBEsol": {"a_A": 4.405}, "LDA": {"a_A": 4.37}, "gap_eV": {"r²SCAN+rVV10": 2.31, "r²SCAN": 2.32, "PBEsol": 2.01, "LDA": 1.99, "HSE06": 3.19}, "last_filled_and_first_empty_levels'_shifts_from_the_wurtzite_phase_eV": {"HSE06": [0.01, 0.25]}}}, "r²SCAN+rVV10_structure_of_the_wurtzite_phase": {"cell_A": [[9.388, 0.0, 0.0], [0.0, 10.841, 0.0], [0.0, 0.0, 9.972]], "fractional_positions": {"Al": "0.9997 0.0000 0.0011; 0.1653 0.2496 0.0022; 0.0010 0.1655 0.2515; 0.1630 0.4156 0.2522; 0.9991 0.9982 0.4988; 0.1650 0.2508 0.4978; 0.0002 0.1649 0.7495; 0.1593 0.4137 0.7528; 0.9998 0.5017 0.0018; 0.1649 0.7506 0.0020; 0.9998 0.6683 0.2505; 0.1643 0.9157 0.2507; 0.9987 0.5000 0.4978; 0.1651 0.7521 0.4970; 0.0007 0.6679 0.7503; 0.1662 0.9169 0.7509; 0.3328 0.9982 0.0014; 0.5002 0.2415 0.0053; 0.3305 0.1668 0.2515; 0.5022 0.4146 0.2522; 0.5009 0.2475 0.4875; 0.3246 0.1604 0.7533; 0.3259 0.5046 0.0063; 0.4991 0.7517 0.0019; 0.3334 0.6722 0.2518; 0.4999 0.9161 0.2508; 0.5014 0.7523 0.4989; 0.3320 0.6762 0.7520; 0.4989 0.9188 0.7515; 0.6677 0.9980 0.0015; 0.8347 0.2491 0.0026; 0.6684 0.1645 0.2503; 0.8336 0.4146 0.2499; 0.6680 0.9969 0.4981; 0.8341 0.2489 0.4981; 0.6743 0.1608 0.7520; 0.8415 0.4132 0.7522; 0.6753 0.5035 0.0048; 0.8361 0.7521 0.0020; 0.8355 0.9168 0.2504; 0.6705 0.5008 0.4897; 0.8338 0.7503 0.4997; 0.6681 0.6762 0.7502; 0.8350 0.9172 0.7499", "Mg": "0.3326 0.9982 0.4961; 0.3308 0.5019 0.4854; 0.6662 0.6690 0.2501", "W": "0.5002 0.4156 0.7457", "N": "0.0001 0.0024 0.1898; 0.1652 0.2505 0.1901; 0.9988 0.1651 0.4424; 0.1530 0.4120 0.4388; 0.0000 0.0004 0.6915; 0.1662 0.2506 0.6922; 0.9999 0.1672 0.9399; 0.1665 0.4169 0.9419; 0.9985 0.5001 0.1903; 0.1657 0.7488 0.1898; 0.9987 0.6649 0.4421; 0.1532 0.9123 0.4367; 0.9998 0.5005 0.6913; 0.1656 0.7500 0.6910; 0.0004 0.6658 0.9397; 0.1653 0.9161 0.9424; 0.3317 0.0016 0.1924; 0.4999 0.2482 0.1916; 0.3322 0.1784 0.4385; 0.5125 0.4117 0.4434; 0.3325 0.9993 0.7029; 0.4995 0.2491 0.6931; 0.3330 0.1682 0.9425; 0.4997 0.4155 0.9351; 0.3338 0.4991 0.1949; 0.4893 0.7558 0.1854; 0.3334 0.6795 0.4395; 0.5127 0.9127 0.4374; 0.3350 0.4993 0.7032; 0.4993 0.7514 0.6940; 0.3324 0.6662 0.9403; 0.5013 0.9177 0.9416; 0.6680 0.0006 0.1901; 0.8347 0.2482 0.1920; 0.6684 0.1647 0.4421; 0.8337 0.4152 0.4423; 0.6672 0.9996 0.6912; 0.8330 0.2500 0.6910; 0.6671 0.1671 0.9407; 0.8345 0.4158 0.9399; 0.6665 0.4879 0.1874; 0.8445 0.7561 0.1874; 0.6681 0.6653 0.4574; 0.8337 0.9163 0.4419; 0.6670 0.4991 0.6956; 0.8358 0.7512 0.6928; 0.6674 0.6664 0.9406; 0.8336 0.9178 0.9394"}}, "run_times": ["one phase's search with PET-MAD, and its r²SCAN+rVV10 relaxations in our DFT code, 6 runs (96 atoms): 122 to 386 s each on 8 vCPUs (AMD EPYC 9755, Intel Xeon, Intel Xeon Platinum 8488C).", "one route's r²SCAN+rVV10 relaxations and elastic bands in our DFT code, with starts and steps from PET-MAD (96 atoms): 538 s on 8 vCPUs (AMD EPYC 9755).", "r²SCAN+rVV10 single points in our DFT code, with a search for lower electronic states and Bader charges (96 atoms): 535 s on 8 vCPUs (AMD EPYC 9755).", "the phases, bands and saddle relaxed again in r²SCAN, in our DFT code, with steps from PET-MAD (96 atoms): 747 s on 8 vCPUs (AMD EPYC 9755).", "r²SCAN single points in our DFT code, with a search for lower electronic states (96 atoms): 282 s on 8 vCPUs (AMD EPYC 9755).", "the phases, bands and saddle relaxed again in PBEsol, in our DFT code, with steps from PET-MAD (96 atoms): 288 s on 8 vCPUs (AMD EPYC 9755).", "PBEsol single points in our DFT code, with a search for lower electronic states (96 atoms): 99 s on 8 vCPUs (AMD EPYC 9755).", "the phases, bands and saddle relaxed again in LDA, in our DFT code, with steps from PET-MAD (96 atoms): 257 s on 8 vCPUs (AMD EPYC 9755).", "LDA single points in our DFT code, with a search for lower electronic states (96 atoms): 70 s on 8 vCPUs (AMD EPYC 9755).", "HSE06 single points in our DFT code, with a search for lower electronic states (96 atoms): 60 s on one H100."]}